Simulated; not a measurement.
{"material": "amorphous LaAlO₃", "defect": "P in place of O", "method": "These results are calculated by density functional theory, in the hybrid HSE06 unless a key names another functional. The film is modelled by 6 periodic cells, with no surface, which were chosen from 8 for a low energy and a wide gap. First the learned potential PET-MAD-S 1.6 quenched them from the melt at about 60 K/ps, with springs to keep hot anions from pairing. r²SCAN then aged each by keeping whichever of over 100 local disturbances lowered it, and r²SCAN+rVV10 relaxed it to zero stress. Plain r²SCAN then relaxed its atoms once more. Each site is a random O atom of a cell. The film only relaxes about the defect, and isn't melted or annealed with it, so an impurity that was there during growth may be bonded otherwise. Our plane-wave PAW DFT code relaxed each charge at fixed volume and spin, first in r²SCAN (500 eV) from distorted starts and from the neighbouring charges' structures, and then in HSE06 (450 eV) from the best of those, at the k-point (¼, ¼, ¼), with Γ too for the band edges. Spin–orbit coupling and zero-point motion are left out. Charged cells have Kumagai and Oba's correction, and vertical levels that of Gake et al., both in our own code, with the film's dielectric constants from perturbation theory in r²SCAN, at Γ in one to three of its cells.", "known_error": "In our tests, mostly on vacancies, H and main-group guests in oxides and nitrides, a site's thermodynamic level in HSE06 moved by 0.05 eV in VASP at the same structures (root mean square), by 0.2 in a cell four times as large, and by 0.2 with 60% more starts, which moved a mean of six sites by 0.1. Most hardly moved, and a few by 1 eV or more. Those starts moved HSE06's vertical levels by 0.4 eV, and formation energies in both HSE06 and r²SCAN by 0.2, apart from two sites in Si₃N₄. Where we compared them, HSE06's gaps of such cells lay from about 1.5 eV under measured ones (SiO₂ and AlN) to about 1 over (Nb₂O₅), so whether a level near an edge is in a real film's gap isn't settled.", "check_against_measurements": "In HSE06, eleven vertical levels in amorphous oxides were 0.9 eV from measured absorption, photoemission and detrapping energies (root mean square), which misses our bar of 0.6, though an absorption also has the attraction that these leave out. The error in a change was 1.2 eV, against 2.1 for predicting none. HSE06's thermodynamic levels in two silicate glasses failed against redox potentials in melts: under 80% of pairs were in order, and changes were worse than predicting none. A melt compensates each charge and these cells don't, and the errors follow the defect's charge, by about 1 eV for each unit.", "definitions": "A level is the Fermi level at which two relaxed charges are equal in energy, whatever barrier lies between them. A vertical level keeps the atoms of its first charge, and has no attraction between electron and hole. Each method's edges are its own highest filled and lowest empty levels of the same cell with nothing added. They can be tail states, and they and the film's own traps can lie on the miscoordinated atoms that a fast quench leaves. U is the level at which a charge gains an electron less that at which it loses one. It is given only at sites where every carrier is on or beside the defect, so its mean needn't be the difference of the mean levels. A carrier counts as spread if under about half of it lies in a sphere of 15 atoms' volume. So small a cell can't hold a shallow, hydrogen-like state. A state with no unpaired electron is spin-restricted. Each method has its own state of each charge, which is the lowest that it found, except that one with a spread carrier has to be 0.7 eV lower to count, and one with a carrier trapped elsewhere 0.5 eV. Charges that weren't tried can be lower, as the film itself can trap further carriers. A bond is any contact within 0.45 Å of the covalent radii's sum that no third atom bridges at over 80°. Formation energies have the Fermi level at the method's own valence edge, and exchange atoms with black P and O₂ molecules. They leave out what the glass itself gained, where undoing the defect shows a gain. An atom's spin or share is that in its Voronoi cell.", "charges_tried": ["+1", "0", "−1"], "site": "1 of 6", "place_angstrom": [5.43, 6.63, 7.86], "bonds_of_the_O_that_was_there_in_r2scan": "Al at 1.76, Al at 1.79, La at 2.51 Å", "the_host_cells_atoms_by_number_of_bonds_in_r2scan": {"Al": {"4": 18, "5": 3}, "La": {"6": 6, "7": 9, "8": 5, "9": 1}, "O": {"3": 19, "4": 42, "5": 2}}, "structure_before_relaxing_made_from_the_r2scan_host": {"lattice_angstrom": [[11.308, -0.097, 0.206], [-0.097, 11.416, 0.007], [0.204, 0.007, 11.607]], "positions_angstrom": {"Al1": [1.47, 2.74, 6.25], "Al2": [2.61, 8.55, 4.9], "Al3": [5.11, 5.37, 9.05], "Al4": [10.72, 0.56, 5.37], "Al5": [3.9, 3.0, 1.41], "Al6": [9.84, 9.94, 7.42], "Al7": [2.59, 4.5, 3.79], "Al8": [10.85, 7.65, 5.43], "Al9": [9.4, 4.23, 0.49], "Al10": [3.88, 0.74, 11.05], "Al11": [4.68, 2.21, 4.29], "Al12": [1.26, 10.45, 0.66], "Al13": [3.54, 9.13, 10.35], "Al14": [1.08, 6.88, 10.67], "Al15": [7.06, 7.38, 7.76], "Al16": [10.46, 9.15, 10.4], "Al17": [0.74, 9.8, 3.15], "Al18": [0.61, 4.41, 1.35], "Al19": [4.67, 7.02, 3.39], "Al20": [3.34, 0.16, 5.91], "Al21": [7.64, 9.97, 2.11], "La22": [6.93, 4.98, 2.39], "La23": [7.05, 3.17, 10.75], "La24": [7.0, 4.27, 6.32], "La25": [4.63, 10.68, 2.52], "La26": [1.61, 1.46, 2.86], "La27": [2.09, 5.69, 7.29], "La28": [3.55, 5.96, 0.56], "La29": [10.14, 7.19, 1.77], "La30": [7.06, 10.79, 10.01], "La31": [7.03, 7.64, 11.42], "La32": [4.37, 8.85, 7.37], "La33": [9.77, 5.81, 8.59], "La34": [1.37, 3.31, 9.9], "La35": [1.24, 11.2, 8.58], "La36": [10.24, 0.76, 11.65], "La37": [6.98, 11.3, 6.13], "La38": [7.73, 7.98, 4.71], "La39": [4.73, 2.14, 8.08], "La40": [10.33, 4.53, 4.85], "La41": [9.42, 1.89, 8.11], "La42": [8.16, 1.67, 3.16], "O43": [8.83, -0.09, 1.9], "O44": [5.46, 1.11, 10.31], "O45": [1.05, 4.07, 3.05], "O46": [3.28, 5.95, 3.18], "O47": [8.37, 1.33, 10.23], "O48": [6.22, 4.05, 8.69], "O49": [2.42, 3.74, 0.78], "O50": [3.03, 7.37, 6.08], "O51": [0.83, 0.72, 0.96], "O52": [9.27, 3.98, 6.99], "O53": [4.03, 8.61, 3.82], "O54": [9.3, 4.18, 10.26], "O55": [8.14, 8.28, 2.21], "O56": [8.94, 9.78, 10.97], "O57": [5.25, 9.03, 9.96], "O58": [11.01, 3.25, 0.4], "O59": [10.76, 9.21, 8.68], "O60": [0.01, 11.2, 3.86], "O61": [0.2, 9.25, 1.59], "O62": [5.29, 3.91, 0.98], "O63": [2.28, 4.11, 5.46], "O64": [8.03, 6.43, 6.65], "O65": [5.95, 1.5, 3.35], "O66": [5.06, 2.96, 5.77], "O67": [0.86, 5.82, 9.3], "O68": [6.89, 10.2, 3.76], "O69": [5.47, 5.98, 10.64], "O70": [3.55, 4.52, 8.88], "O71": [0.3, 2.2, 5.05], "O72": [9.04, 0.99, 5.26], "O73": [10.21, 4.85, 2.09], "O74": [9.87, 6.86, 4.19], "O75": [2.8, 9.53, 8.83], "O76": [7.05, 1.78, 7.45], "O77": [2.47, 1.4, 6.81], "O78": [3.68, 3.2, 3.19], "O79": [5.31, 6.98, 1.72], "O80": [2.21, 10.49, 2.44], "O81": [11.23, 1.38, 9.61], "O82": [0.78, 3.56, 7.61], "O83": [0.45, 10.33, 10.75], "O84": [3.59, 0.8, 4.32], "O85": [8.13, 3.95, 4.2], "O86": [8.21, 5.77, 0.66], "O87": [6.28, 10.05, 0.96], "O88": [6.06, 6.34, 4.24], "O89": [0.99, 5.96, 0.57], "O90": [4.71, 11.34, 6.86], "O91": [3.79, 1.29, 1.13], "O92": [8.23, 3.04, 1.16], "O93": [2.86, 1.42, 9.79], "O94": [11.26, 6.31, 6.47], "O95": [3.17, 10.48, 11.45], "O96": [10.81, 7.54, 10.97], "O97": [0.94, 8.45, 4.29], "O98": [9.76, 8.92, 5.99], "O99": [7.98, 7.35, 9.24], "O100": [2.65, 7.69, 10.85], "O101": [6.69, 8.86, 6.8], "O102": [10.95, -0.05, 6.99], "O103": [2.56, 10.01, 5.87], "O104": [8.41, 10.8, 7.94], "P105": [5.43, 6.63, 7.86]}}, "gap_in_hse06_ev": 5.22, "gap_in_r2scan_ev": 4.06, "levels": [{"charges": "+1/0", "above_valence_edge_in_hse06_ev": 2.87, "below_conduction_edge_in_hse06_ev": 2.35, "above_valence_edge_in_r2scan_ev": 1.95}, {"charges": "0/−1", "above_valence_edge_in_hse06_ev": 2.38, "below_conduction_edge_in_hse06_ev": 2.83, "above_valence_edge_in_r2scan_ev": 1.65}, {"charges": "+1/−1", "above_valence_edge_in_hse06_ev": 2.62, "below_conduction_edge_in_hse06_ev": 2.59, "above_valence_edge_in_r2scan_ev": 1.8}], "vertical_levels": [{"from_charge": "+1", "to_charge": "0", "above_valence_edge_in_hse06_ev": 5.1, "below_conduction_edge_in_hse06_ev": 0.12}, {"from_charge": "0", "to_charge": "+1", "above_valence_edge_in_hse06_ev": 0.48, "below_conduction_edge_in_hse06_ev": 4.74}, {"from_charge": "0", "to_charge": "−1", "above_valence_edge_in_hse06_ev": 3.6, "below_conduction_edge_in_hse06_ev": 1.62}, {"from_charge": "−1", "to_charge": "0", "above_valence_edge_in_hse06_ev": 1.35, "below_conduction_edge_in_hse06_ev": 3.87}], "u_by_charge_in_hse06_ev": {"0": -0.48}, "states_in_hse06": [{"charge": "+1", "unpaired_electrons": 0, "carriers": "on or beside the defect", "lowest_of_the_charges_tried_at_fermi_levels": "below 2.62 eV", "formation_energy_in_r2scan_ev": 4.81, "correction_included_in_hse06_ev": 0.21, "bonds_of_the_added_P": "O at 1.76, Al at 2.40, Al at 2.59, La at 3.15 Å", "new_bonds_between_anions": ["O50–P105 at 1.76 Å"], "other_minima": [{"uncorrected_energy_over_this_in_hse06_ev": 0.23, "unpaired_electrons": 0}], "unpaired_electrons_tried_in_either_method": [0, 2], "starts": {"HSE06": 2, "r²SCAN": 16}, "largest_force_ev_per_angstrom": 0.008, "relaxed_positions_of_atoms_that_moved_over_0.15_angstrom": {"Al2": [2.88, 8.49, 5.0], "Al3": [4.83, 5.33, 9.06], "Al15": [7.11, 7.43, 7.55], "Al17": [0.9, 9.73, 3.25], "La32": [4.51, 9.17, 7.61], "O48": [6.1, 4.21, 8.61], "O50": [3.55, 7.33, 6.27], "O60": [0.15, 11.12, 3.97], "O61": [0.31, 9.18, 1.71], "O66": [5.14, 2.82, 5.74], "O69": [5.27, 6.15, 10.51], "O70": [3.4, 4.33, 9.08], "O74": [10.01, 6.93, 4.17], "O88": [6.23, 6.42, 4.03], "O97": [1.17, 8.4, 4.46], "O99": [7.82, 7.29, 9.12], "O103": [2.81, 9.93, 5.96], "P105": [4.87, 6.33, 6.88]}}, {"charge": "0", "unpaired_electrons": 1, "carriers": "on or beside the defect", "formation_energy_in_r2scan_ev": 6.76, "bonds_of_the_added_P": "Al at 2.32, Al at 2.42, La at 2.94, La at 3.02, La at 3.11 Å", "atoms_with_most_spin": [{"atom": "P105", "spin": 0.64}, {"atom": "O50", "spin": 0.12, "from_the_added_atom_angstrom": 2.7, "bonds": "Al at 1.72, La at 2.28, La at 2.38 Å"}], "unpaired_electrons_tried_in_either_method": [1], "starts": {"HSE06": 1, "r²SCAN": 19}, "largest_force_ev_per_angstrom": 0.037, "relaxed_positions_of_atoms_that_moved_over_0.15_angstrom": {"Al2": [2.56, 8.64, 5.06], "Al3": [4.93, 5.23, 9.15], "Al15": [7.14, 7.43, 7.63], "Al19": [4.58, 7.13, 3.25], "Al20": [3.5, 0.24, 5.82], "La22": [6.87, 4.71, 2.48], "La24": [7.1, 4.05, 6.38], "La25": [4.54, 10.34, 2.35], "La32": [4.39, 9.04, 7.44], "O48": [6.12, 3.99, 8.8], "O50": [2.87, 7.56, 6.36], "O53": [3.97, 8.6, 4.0], "O62": [5.17, 4.0, 0.9], "O65": [6.12, 2.32, 3.15], "O66": [5.11, 2.81, 5.78], "O68": [6.8, 10.43, 3.63], "O69": [5.34, 6.09, 10.59], "O70": [3.42, 4.35, 9.15], "O77": [2.58, 1.45, 6.68], "O79": [4.83, 7.6, 1.55], "O84": [3.93, 0.7, 4.19], "O86": [8.05, 5.75, 0.74], "O88": [6.11, 6.49, 3.82], "O103": [2.59, 10.16, 5.91], "P105": [5.11, 6.22, 7.06]}}, {"charge": "−1", "unpaired_electrons": 0, "lowest_of_the_charges_tried_at_fermi_levels": "above 2.62 eV", "formation_energy_in_r2scan_ev": 8.41, "correction_included_in_hse06_ev": 0.04, "bonds_of_the_added_P": "Al at 2.25, Al at 2.34, La at 2.84, La at 2.97, La at 3.02 Å", "unpaired_electrons_tried_in_either_method": [0], "starts": {"HSE06": 1, "r²SCAN": 9}, "largest_force_ev_per_angstrom": 0.037, "relaxed_positions_of_atoms_that_moved_over_0.15_angstrom": {"Al2": [2.43, 8.72, 5.07], "Al3": [5.0, 5.19, 9.15], "Al11": [4.78, 2.28, 4.19], "Al19": [4.53, 7.15, 3.31], "Al20": [3.5, 0.28, 5.82], "La22": [6.89, 4.72, 2.51], "La24": [7.04, 4.1, 6.46], "La25": [4.53, 10.28, 2.35], "O48": [6.15, 3.86, 8.91], "O50": [2.53, 7.71, 6.43], "O53": [3.92, 8.6, 4.12], "O62": [5.18, 4.02, 0.95], "O64": [8.16, 6.44, 6.57], "O65": [6.11, 2.32, 3.12], "O66": [5.14, 2.79, 5.78], "O68": [6.79, 10.44, 3.64], "O70": [3.46, 4.31, 9.17], "O75": [2.9, 9.7, 8.89], "O77": [2.6, 1.5, 6.71], "O79": [4.74, 7.7, 1.63], "O84": [3.92, 0.72, 4.18], "O86": [8.06, 5.75, 0.76], "O88": [6.07, 6.5, 3.82], "O103": [2.48, 10.26, 5.87], "P105": [5.11, 6.24, 7.17]}}]}